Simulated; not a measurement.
{"formula": "Ba8Pd3Au", "space_group": "R-3m", "property": "Bader charges", "method": {"name": "r²SCAN+rVV10, with Bader's analysis of the density", "program": "our DFT code", "known_error": "In our tests on over 100 crystals, our DFT code's and VASP's mean charges of an element differed by 0.01 e in the median, and by about 0.3 e at most, in perchlorates, where our DFT code's match a calculation with all the electrons."}, "notes": ["A Bader charge is not an oxidation state: in a salt it's usually smaller, and in an alloy it also counts how the atoms share the space.", "Our own script averages the atoms' charges, and gives any maximum of the density on a bond between two like atoms of a non-metal or metalloid to those atoms.", "The values leave out spin–orbit coupling."], "caution": "Some of these results are doubtful; see the notes after them.", "structure": {"cell": {"a": 9.25, "c": 21.79}, "sites": [["Ba", "6c", 0, 0, 0.2454], ["Ba", "18h", 0.1624, 0.8376, 0.0877], ["Pd", "9d", 0.5, 0, 0.5], ["Au", "3b", 0, 0, 0.5]], "relaxed_in": "r²SCAN+rVV10", "starting_structure": "a calculated one from the Alexandria database"}, "values": {"mean_charges_e": null}, "ground_state": {"method": "r²SCAN+rVV10", "program": "our DFT code", "energy_above_hull_meV_per_atom": 3, "magnetic_order": "ferromagnetic", "kind_of_order_is_decided_in_this_method": false}, "notes_on_the_results": {"notes": ["A run for this analysis departs from the ground state's: a moment differs by 0.74 μB. So one of the two isn't converged, or they are in different states. For that reason its figures, which follow, don't count as the crystal's values.", "Bader charges, in e, as each element's mean: Ba +0.83, Pd −1.65 and Au −1.57.", "The density has maxima away from the nuclei, whose 0.11 electrons per formula unit belong to no atom.", "The atoms' regions have mean volumes, in Å³, of: Ba 44.7, Pd 43.3 and Au 47.5.", "The remaining notes are on the crystal's structure and ground state.", "The magnetic order is undecided, since no order with opposed spins was tried. DFT often gives a metal weak moments that the real one lacks, so this one's may not be real."]}, "run_times": {"this_property": ["Our DFT code, r²SCAN+rVV10 single point with Bader charges (12 atoms, 243 k-points, spin-polarised): 2.1 min on 16 vCPUs (AMD EPYC)."]}}